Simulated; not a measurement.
{"material": "amorphous Fe₆₆W₁₅B₁₀C₉", "nominal_atomic_percent": {"B": 10.0, "C": 9.0, "Fe": 66.0, "W": 15.0}, "how_its_cells_were_made": "The learned potential PET-OMat-S 1.0 cooled 4 melts of about 100 atoms (starting temperature 3700 to 3900 K) at 100 to 110 K/ps, with its pressure corrected to DFT's, to 45% of their starting temperature, and then to 300 K in a few ps. VASP, in r²SCAN at one k-point, with collinear spin from a ferromagnetic start, then relaxed each glass's atoms and volume at 0 K. So fast a quench leaves more disorder than a real glass has, and the composition may really crystallise or unmix.", "cell": "Number 1 of 4. One cell's values scatter about the glass's.", "atoms_in_the_cell": {"B": 10, "C": 9, "Fe": 66, "W": 15}, "structure": {"method": "A learned potential's quench, relaxed in r²SCAN by VASP.", "cubic_cell_side_angstrom": 10.406, "positions_angstrom": {"B": [[6.21, 3.73, 10.36], [4.74, 2.71, 6.87], [4.61, 9.27, 8.45], [9.57, 8.58, 4.35], [5.78, 1.73, 7.86], [9.31, 8.65, 7.31], [4.5, 0.33, 4.76], [10.23, 0.88, 2.5], [4.22, 4.96, 4.77], [3.48, 5.75, 0.43]], "C": [[1.92, 2.52, 1.09], [2.13, 10.25, 6.4], [3.08, 6.57, 7.29], [8.52, 1.25, 5.94], [1.88, 8.32, 10.07], [4.49, 2.49, 2.65], [2.64, 7.84, 3.55], [0.87, 4.55, 9.7], [10.39, 0.09, 9.34]], "Fe": [[2.07, 4.4, 0.85], [3.62, 1.79, 0.89], [8.29, 1.57, 2.75], [3.06, 5.9, 2.84], [6.52, 7.59, 9.73], [6.61, 10.25, 8.01], [2.88, 8.68, 7.32], [5.88, 1.99, 1.27], [7.3, 8.12, 7.33], [2.58, 2.99, 2.9], [0.85, 6.68, 9.75], [7.96, 2.36, 7.43], [8.34, 2.9, 4.85], [7.34, 8.06, 4.21], [5.42, 5.73, 3.33], [8.58, 4.58, 6.82], [9.21, 6.69, 3.02], [1.13, 6.73, 7.0], [7.21, 1.84, 9.54], [9.15, 6.84, 8.43], [6.9, 7.98, 1.81], [3.66, 7.62, 9.71], [1.3, 0.78, 7.8], [4.88, 6.9, 1.23], [7.14, 10.39, 0.76], [2.1, 4.35, 5.07], [0.11, 2.75, 1.49], [2.06, 1.32, 5.05], [6.26, 3.79, 8.03], [10.1, 4.86, 5.04], [6.32, 3.25, 3.28], [0.3, 4.64, 7.83], [0.39, 9.19, 0.53], [2.88, 9.31, 4.97], [1.71, 2.55, 9.51], [5.08, 0.62, 9.57], [8.09, 3.03, 0.92], [6.13, 3.98, 5.6], [1.6, 0.66, 1.43], [9.7, 0.54, 4.56], [5.77, 6.6, 5.5], [0.47, 9.23, 6.01], [9.72, 2.75, 9.15], [8.94, 7.2, 0.49], [8.14, 9.65, 5.76], [4.26, 4.83, 6.84], [0.75, 7.06, 1.78], [3.38, 6.84, 5.37], [4.17, 2.67, 4.76], [9.46, 0.92, 0.45], [6.8, 5.92, 7.48], [6.37, 10.34, 3.34], [0.28, 2.61, 3.86], [0.63, 8.81, 8.47], [2.7, 8.4, 1.53], [8.92, 4.1, 2.82], [4.64, 4.22, 1.46], [2.55, 2.96, 7.13], [9.33, 0.38, 7.59], [4.84, 7.21, 7.75], [0.8, 4.87, 2.91], [5.28, 5.48, 9.61], [3.6, 0.55, 2.98], [9.1, 7.1, 5.88], [9.92, 4.98, 0.7], [3.87, 0.7, 7.08]], "W": [[7.67, 5.43, 4.41], [4.69, 8.33, 3.44], [2.73, 10.16, 9.68], [7.99, 4.8, 9.42], [8.92, 9.36, 2.33], [5.4, 9.11, 5.99], [4.84, 9.59, 1.09], [1.04, 9.48, 3.24], [6.3, 1.31, 5.72], [4.33, 2.98, 9.21], [8.62, 9.26, 9.49], [0.95, 7.04, 4.5], [7.12, 5.44, 1.41], [0.01, 2.56, 6.39], [2.69, 5.17, 8.79]]}}, "density": {"method": "The volume that VASP's r²SCAN gave after the learned potential's quench.", "known_error": "Against 31 measured amorphous metals it was 3% high on average, and its root-mean-square error in a change was 9%.", "g_per_cm3": 9.81}}